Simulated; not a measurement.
{"film": "amorphous Ga₂O₃", "defect": "an added H₂ molecule", "series": "H₂ molecules in amorphous Ga₂O₃, from site to site", "method": "Plane-wave PAW DFT in our DFT code, at the one k-point (¼, ¼, ¼) and at the film's own fixed lattice. r²SCAN found the structures, with the middle of a smooth cutoff at 330 eV in the searches and then at 540 eV. HSE06, DD-PBE0 and HISS are single points at those structures, at 510 eV. DD-PBE0 has 1/ε∞ = 0.307 of exact exchange, by the film's calculated ε∞, and HISS is a double range-separated hybrid. An even number of electrons was relaxed without spin, and then tested for a lower magnetic state in r²SCAN, but in the hybrids only at saddles with a narrow gap. \"HSE06, relaxed\" is no single point, but has each structure converged again in HSE06. At each charge DFT relaxed starting structures about the site, and for a full shell that stayed there a learned potential proposed more. The lowest form at the site was taken, which needn't be the lowest in the cell. Where hops were searched, it then settled, step by step, into any lower minimum that it reaches with its electrons kept, either over less than 0.2 eV or, if that minimum is no hop away, by a way no higher than its lowest hop. Values are for the settled form unless they say otherwise. Only intact H₂ was searched, and a split pair may lie lower. Its turning is treated as a harmonic vibration, which is crude in a wide void. A formation energy has the Fermi level at the conduction edge, counts O from ½O₂ and H from ½H₂ at rest, and has Kumagai and Oba's correction for a charge's images. A level (q/q′) is the Fermi level at which those charges tie. Levels are counted from the same method's conduction edge in the perfect cell, with its atoms at rest, so a negative one is in the gap and a positive one in the band. That edge is at Γ, from a 2×2×2 mesh. Electrons that spread over more than a quarter of the atoms are the band's, and give no value. Atoms' shares and charges, lengths and harmonic wavenumbers are r²SCAN's. A free energy adds the ideal gas and three modes for each atom that comes or goes, and no other change in the film's vibrations or edges. To see whether the glass itself had relaxed, each full shell's form was undone, with any missing O put back in the best of up to 25 holes. A form one hop away wasn't, and may include such a gain. It's the end of one of the lowest few hops, and others may end lower. In, Ga and Zn count as bonded to O within 2.65, 2.35 and 2.5 Å, and to H within 2.45, 2.2 and 2.25. A bond to O is broken or made if it passes that by 0.15 Å on both sides. Coordinates are in Å from the O, the vacant site, the H or the middle of two H.", "film's_making": "The film is modelled by 8 cubic, periodic and stoichiometric cells of 180 atoms, with no surface and no hydrogen of their own. A learned potential cooled each from a melt, at 10 K/ps from 1,900 to 700 K, at no pressure. r²SCAN relaxed the cells to zero pressure, though a cube keeps a shear stress of about 1 GPa, and aged them: it put a vacancy (neutral, and +2) or a proton at each O, or a hydride beside each metal atom, relaxed, undid that and relaxed again, and kept any form that was over 0.04 eV lower with no O–O or metal–metal bond. A wider search can still find lower ones. A sputtered or ALD film isn't made so, and its structure may differ.", "known_errors": "At 34 sites r²SCAN's search was repeated with twice the effort and another seed. Of their 60 forms, 49 kept their energy within 0.05 eV. Seven came out lower, by up to 0.4 eV (about 30% of r²SCAN's gap), and four higher, by up to 0.75. Forms in five compositions were relaxed again in cells eight times as large, in r²SCAN at the lower cutoff and with no new search. Some bare vacancies then gave their electrons to the band, and fell by 0.4 to 1.5 eV (30% of r²SCAN's gap or more), so the small cell can hold forms that a film wouldn't. They were all three neutral ones whose filled level lay within 0.3 eV of the conduction edge, three of 13 from there to 0.7, and seven of nine at +1 within 0.6, but none of 13 deeper forms. With electrons kept at the defect, 39 levels moved by 0.05 eV (root mean square; 4% of that gap), and 81 formation energies by 0.06, but 20 others, in which more than five atoms move over 0.5 Å, by 0.18 (15%). At the same structures, 16 r²SCAN levels differed in VASP by 0.04 eV, and 40 formation energies by 0.07 (root mean squares; 3 and 5% of the gap). From each method's conduction edge, 29 levels lay on average 0.57 eV higher in r²SCAN than in the RPA with G₀W₀'s edge, and 0.40 higher in HSE06 (19 and 14% of G₀W₀'s gap). DD-PBE0's and HISS's differed from the RPA's by 2 and 5% of it (root mean squares), though their gaps are 17% wider.", "lab_check": "We found no measured energy of H₂ in such a film, so that is unchecked. In crystalline ZnO, r²SCAN's harmonic H–H stretch was 1.4% under the one that measured lines imply.", "cell": {"atoms": "Ga72 O108", "side_Å": 12.88, "film's_density_g/cm³": 5.26}, "site": "cell 2, site 154, an O that was chosen beside its cell's widest void", "cell's_gap_eV": {"r²SCAN": 2.5, "HSE06": 3.67, "DD-PBE0": 4.98, "HISS": 4.73, "HSE06, relaxed": 3.7}, "charges": [{"charge": "0", "starting_structures": "33, of which 2 went to another place or bonding", "hydrogen_is": "H₂", "hydrogen": [{"nearest_O_Å": 2.316, "other_H_Å": 0.748, "Bader_charge_e": 0.01}, {"nearest_O_Å": 2.637, "other_H_Å": 0.748, "Bader_charge_e": -0.02}], "from_the_chosen_site_Å": 2.43, "film's_change": {"furthest_move": "O by 0.64 Å", "move_over_0.5_Å": "1 O", "bonds_made": "1 Ga–O"}, "atoms_within_3.5_Å_xyz": "H -0.30 -0.23 -0.01; H 0.30 0.23 0.01; Ga 1.55 -1.34 -1.61; O -1.25 1.96 1.30; O -2.48 -0.92 0.30; O 2.23 -1.57 0.06; O 1.18 0.21 -2.49; Ga -0.48 1.15 -2.68; O -0.28 -2.94 0.57; Ga -2.84 0.76 1.30; O -2.84 1.48 -0.49; O -0.40 2.72 -1.72; O -1.91 0.02 -2.68; Ga 1.42 -2.72 1.25; O 2.93 1.49 -0.50; Ga -1.43 3.07 -0.14; O 0.52 -2.72 -2.07; Ga -3.20 -0.27 -1.33", "H's_wavenumbers_cm⁻¹": [4298, 553, 503, 452, 308, 234], "formation_energy_eV": {"r²SCAN": 0.05, "HSE06": 0.15, "DD-PBE0": 0.14, "HISS": 0.12, "HSE06, relaxed": 0.16}, "a_lower_form_one_hop_away": {"hop": "from H₂ to one H on metal and a hydroxyl", "barrier_in_r²SCAN_eV": 0.55, "formation_energy_eV": {"r²SCAN": -0.37, "HSE06": -0.31, "DD-PBE0": -0.29, "HISS": -0.27, "HSE06, relaxed": -0.3}}, "to_add_for_a_free_energy_eV": {"for its H, against 0.05 bar of H₂": {"100 °C": 0.59, "250 °C": 0.79, "400 °C": 0.99}}}], "note_on_the_runs": "A run of rough relaxations has up to four, with the time of all and the steps of the longest.", "run_times": ["rough r²SCAN relaxations of a search, in our DFT code, 11 runs (180 to 182 atoms): 33 to 700 s each on 8 vCPUs (AMD EPYC).", "relaxations with a learned potential, and not DFT (182 atoms): 8 s on one shared H100.", "r²SCAN relaxation and single point, in our DFT code, 3 runs (180 to 182 atoms): 251 to 303 s each on 8 vCPUs (AMD EPYC, Intel Xeon).", "single points in HSE06, DD-PBE0, HISS, with the search for lower states, in our DFT code, 2 runs (180 to 182 atoms): 35 to 37 s each on one H200.", "HSE06 relaxation and single point, in our DFT code, 2 runs (180 to 182 atoms): 19 to 20 s each on one H200.", "r²SCAN force constants by finite differences, in our DFT code (182 atoms): 369 s on 8 vCPUs (AMD EPYC).", "the molecule H₂ in each method, in our DFT code (2 atoms): 47 s on one H200.", "single points in r²SCAN, HSE06, DD-PBE0, HISS, with the search for lower states, in our DFT code (180 atoms): 117 s on one H200.", "single points in HSE06, with the search for lower states, in our DFT code (180 atoms): 35 s on one H200."]}